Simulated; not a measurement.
{"formula": "Mg4GeSi", "space_group": "R-3m", "property": "lattice thermal conductivity", "of": {"temperature_K": 600}, "method": {"name": "the phonons' Boltzmann equation with three-phonon, four-phonon and isotope scattering, and wave-like tunnelling between branches, on forces from r²SCAN", "program": "The DFT code, phono3py 4.13 and FourPhonon 1.3, with our own scripts for the force constants", "known_error": "In our test of r²SCAN near 300 K on 44 crystals that are bonded in three dimensions, it lay typically 13% above single crystals' measured values and 50% above polycrystals', and one in ten was off by a factor of 2."}, "notes": ["Ge and Si are ordered here on sites with like surroundings, over which a real sample may mix them at random. The conductivity is the ordered model's. Scattering by disorder is left out, so the disordered alloy's may be several times lower, above all where it mixes unlike masses.", "The conductivity is a mean over directions, for the perfect lattice as it is at 0 K, whether or not that survives to this temperature.", "The force constants were fitted to the forces in 124 randomly displaced supercells, with Born charges found by perturbation theory with r²SCAN.", "The strongest bonds set the cubic forces' share, which says little of a loosely held atom.", "The carriers' medians are weighted by the heat that each mode carries, and that of the free path needn't be the product of the other two. These medians follow whichever modes still carry the heat, so more scattering can raise them.", "Branches are counted from the lowest at each wavevector.", "The phonons' mesh has 2,025 wavevectors, and a listed mode's share of the heat is that of all its equivalent wavevectors together. The modes nearest Γ also stand for the longer waves that the mesh misses, so their shares, and those of the lowest frequencies, depend on the mesh.", "Tunnelling between branches is in the conductivity, and is left out of the shares of the heat and of the medians.", "An element's sites are numbered in the order in which the structure lists them.", "Wavevectors q are in the reciprocal axes of the conventional cell."], "caution": "The crystal's structure or ground state is in some doubt; see the notes after the results.", "values": {"conductivity_W_per_m_K": 3.4, "conductivity_by_axis_W_per_m_K": {"a": 3.5, "b": 3.5, "c": 3.2}, "isotopically_pure_conductivity_W_per_m_K": 3.5, "conductivity_in_100_nm_grains_W_per_m_K": 2.8, "conductivity_by_axis_within_one_100_nm_grain_W_per_m_K": {"a": 2.9, "b": 2.9, "c": 2.5}, "frequency_below_which_heat_is_carried_in_100_nm_grains_cm-1": {"50%": 104, "90%": 230}, "percent_of_heat_by_the_lowest_three_branches_in_100_nm_grains": 61, "lattice_thermal_diffusivity_mm2_per_s": 1.8, "isochoric_heat_capacity_MJ_per_m3_K": 1.89, "heat_carriers": {"median_free_path_nm": 11, "median_speed_km_per_s": 3.3, "median_lifetime_ps": 3.0, "percent_of_heat_capacity_that_carries_half_the_heat": 1.7}, "frequency_below_which_heat_is_carried_cm-1": {"50%": 84, "90%": 222}, "percent_of_heat_by_frequency_cm-1": {"0 to 25": 9, "25 to 50": 18, "50 to 75": 18, "75 to 100": 14, "100 to 125": 10, "125 to 150": 7, "150 to 175": 4, "175 to 200": 6, "200 to 225": 6, "225 to 250": 5, "over 250": 4}, "percent_of_heat_by_branch": {"1": 19, "2": 26, "3": 23, "4": 4, "5": 5, "6": 2, "7 to 18": 20}, "modes_that_carry_the_most_heat": [{"branch": 3, "at": "q = (1/15, 0, 0)", "equivalent_wavevectors": 6, "frequency_cm-1": 38, "speed_km_per_s": 6.6, "lifetime_ps": 17, "percent_of_heat": 4.1}, {"branch": 2, "at": "q = (1/15, 0, 0)", "equivalent_wavevectors": 6, "frequency_cm-1": 25, "speed_km_per_s": 4.3, "lifetime_ps": 34, "percent_of_heat": 3.5}, {"branch": 3, "at": "q = (1/15, 0, 1/3)", "equivalent_wavevectors": 6, "frequency_cm-1": 52, "speed_km_per_s": 6.5, "lifetime_ps": 12, "percent_of_heat": 2.6}, {"branch": 1, "at": "q = (1/15, 0, 0)", "equivalent_wavevectors": 6, "frequency_cm-1": 24, "speed_km_per_s": 4.0, "lifetime_ps": 27, "percent_of_heat": 2.5}, {"branch": 2, "at": "q = (0, 1/15, 1/3)", "equivalent_wavevectors": 6, "frequency_cm-1": 33, "speed_km_per_s": 4.2, "lifetime_ps": 23, "percent_of_heat": 1.9}, {"branch": 3, "at": "q = (0, 1/15, 1/3)", "equivalent_wavevectors": 6, "frequency_cm-1": 51, "speed_km_per_s": 6.4, "lifetime_ps": 9.6, "percent_of_heat": 1.9}, {"branch": 3, "at": "q = (1/15, 1/15, 1/3)", "equivalent_wavevectors": 12, "frequency_cm-1": 73, "speed_km_per_s": 5.9, "lifetime_ps": 5.5, "percent_of_heat": 1.5}, {"branch": 3, "at": "q = (0, 0, 1/3)", "equivalent_wavevectors": 2, "frequency_cm-1": 34, "speed_km_per_s": 6.8, "lifetime_ps": 18, "percent_of_heat": 1.5}], "heat_capacity_weighted_anharmonic_linewidth_percent_of_frequency": 2.9, "cubic_forces_at_classical_thermal_displacements_percent_of_harmonic": 28, "four_phonon_percent_of_heat_carrying_phonons_scattering": 11, "tunnelling_percent_of_conductivity": 9}, "structure": {"cell": {"a": 4.492, "c": 21.999}, "sites": [["Mg", "6c", 0, 0, 0.1253], ["Mg", "6c", 0, 0, 0.3752], ["Ge", "3a", 0, 0, 0], ["Si", "3b", 0, 0, 0.5]], "relaxed_in": "r²SCAN", "starting_structure": "a calculated one from the Materials Project"}, "ground_state": {"method": "r²SCAN", "program": "dft", "energy_above_hull_meV_per_atom": 0, "magnetic_order": "none"}, "notes_on_the_results": {"notes": ["The conductivity would be 13% higher without four-phonon scattering, and 1% lower in the relaxation-time approximation.", "Our own correction for the longest sound waves, which phono3py's mesh samples poorly, gives 9% of the conductivity.", "The grains' walls are taken to scatter every phonon. The conductivity in grains includes 0.29 W/(m K) of tunnelling, which was calculated again with the walls' scattering added to the modes' widths. The values by axis within one grain include tunnelling.", "Tunnelling isn't calculated again for the mean values without four-phonon scattering and with one isotope of each element, but is held at 0.29 W/(m K).", "By the fitted force constants, the lowest optical mode at Γ is 109 cm⁻¹, moving the atoms mostly perpendicular to c, with 43% of its kinetic energy on Mg (35% on Mg1), 33% on Ge and 24% on Si; and the lowest mode of the waves that double the cell, at q = (0, 0, 3/2), is 72 cm⁻¹, moving the atoms mostly perpendicular to c, with 67% of its kinetic energy on Ge and 33% on Mg (32% on Mg2). A mode can be low because its atoms are heavy, so these shares needn't show which atom is held most loosely.", "A separate calculation of its harmonic spectrum, by frozen waves, found no imaginary mode at its own wavevectors.", "The remaining notes are on the crystal's structure and ground state.", "In r²SCAN, a gap as narrow as this crystal's is often half the real one, or less."]}, "run_times": {"this_property": ["Drawing of randomly displaced supercells: 1 s on 4 vCPUs (AMD EPYC).", "r²SCAN single point, 110 runs: from 9 s (18 atoms, 16 k-points) to 23 s (30 atoms, 12 k-points) on 4 vCPUs, summing to 29 min.", "r²SCAN single point, 18 runs: from 7 s (30 atoms, 16 k-points) to 13 s (30 atoms, 18 k-points) on 16 vCPUs, summing to 2.9 min.", "r²SCAN DFPT permittivity and Born charges with their ground state (6 atoms, 196 k-points, 784-point k-mesh for the density and further k-points of its own for the field's response): 25 s on 16 vCPUs (AMD EPYC).", "phono3py and FourPhonon, phonon Boltzmann transport with three-phonon scattering and randomly sampled four-phonon processes, after a fit of force constants to given forces (6 atoms, 2,025 three-phonon q-points): 2.3 min on 16 vCPUs (AMD EPYC).", "Together these used 3.5 vCPU-hours."]}}